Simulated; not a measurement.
{"formula": "MnP2S6", "space_group": "R3", "property": "relaxed structure and formation energy", "method": {"name": "r²SCAN+rVV10", "program": "dft", "known_error": "On layered crystals in our tests, it missed measured formation enthalpies by 0.08 eV per atom and volumes by 1.9% on average. Its competing phases and elements may have used any of our builds. Put on one zero, their energies agreed within 0.13 meV per atom in nine of ten, but about one magnetic run in fifty ended in another state."}, "notes": ["A learned potential took the relaxation's first steps, and DFT finished it. No distortion of lower symmetry was looked for, except any that an order of spins or orbitals brings, so the crystal may be unstable against one.", "The hull is built from a list of measured and predicted phases of these elements, in the same method. Most of those were relaxed by a learned potential and then loosely by DFT, which in a few left the potential's cell as it was.", "In our tests the cohesive energies of 22 transition metals missed by 0.4 eV per atom on average, and a compound carries its elements' errors in proportion.", "A label such as P1 counts that element's sites, in the structure's order.", "Without a U, the gap in r²SCAN+rVV10 of a compound with moments on an open d shell can be several times too narrow.", "r²SCAN+rVV10 can choose the wrong magnetic order, or give one to a crystal that really has none."], "structure": {"cell": {"a": 5.838, "c": 19.086}, "sites": [["Mn", "3a", 0, 0, 0], ["P", "3a", 0, 0, 0.2766], ["P", "3a", 0, 0, 0.3893], ["S", "9b", 0.0111, 0.3157, 0.0817], ["S", "9b", 0.0101, 0.6953, 0.9182]], "relaxed_in": "r²SCAN+rVV10", "before_relaxation": {"source": "a calculated one from the Alexandria database", "space_group": "R3", "cell": {"a": 5.909, "c": 21.483}, "sites": [["Mn", "3a", 0, 0, 0], ["P", "3a", 0, 0, 0.283], ["P", "3a", 0, 0, 0.3835], ["S", "9b", 0.0197, 0.3126, 0.0735], ["S", "9b", 0.0197, 0.7072, 0.9265]]}}, "values": {"formation_energy_eV_per_atom": -0.416, "energy_above_hull_meV_per_atom": 41, "cohesive_energy_eV_per_atom": 3.64, "band_gap_eV": 0.76, "gap_is_direct": false, "least_direct_gap_eV": 0.92, "density_g_per_cm3": 2.73, "volume_Å3_per_atom": 20.86, "magnetic_order": "ferromagnetic", "kind_of_order_is_decided_in_this_method": true, "net_moment_μB_per_formula_unit": 3.0, "dimensions_of_bonding": 2, "is_polar": true, "nearest_neighbours_Å": {"P–S": 2.03, "Mn–S": 2.39}, "neighbours": {"Mn": "6 S at 2.39 Å [MnS₆ octahedron, angles 82 to 100°]", "P1": "3 S at 2.03 Å and 1 P at 2.15 Å", "P2": "3 S at 2.03 Å and 1 P at 2.15 Å", "S1": "1 P at 2.03 Å and 1 Mn at 2.39 Å (P–S–Mn 106°)", "S2": "1 P at 2.03 Å and 1 Mn at 2.39 Å (P–S–Mn 106°)"}, "lowest_mixture_of_other_formulas": [{"formula": "MnPS3", "space_group": "C2/m", "share_of_atoms": 0.556, "formation_energy_eV_per_atom": -0.671, "structure_is_from": "the Materials Project"}, {"formula": "P2S7", "space_group": "P-1", "share_of_atoms": 0.25, "formation_energy_eV_per_atom": -0.174, "structure_is_from": "the Materials Project"}, {"formula": "P4S10", "space_group": "P-1", "share_of_atoms": 0.194, "formation_energy_eV_per_atom": -0.209, "structure_is_from": "the Materials Project"}], "energy_above_that_mixture_meV_per_atom": 41}, "notes_on_the_results": {"notes": ["Through its 6 S, Mn shares corners with 6 P. Through its 3 S, each P shares corners with 3 Mn.", "The strongest bonds, judged by their lengths, form layers, and the shortest contact between those is S–S at 3.72 Å.", "The formation energy is relative to antiferromagnetic δ-Mn (lower in r²SCAN+rVV10 than its usual form), black P (measured enthalpies usually start from red P or else from white P, which lies higher) and orthorhombic S₈.", "Another structure of this formula, one from Alexandria in space group C2, is level with the crystal, and has nearly the same volume.", "The band gap is indirect, from a point near k = (0.64, −0.34, 0.83) to a point near k = (0.36, −0.22, 0.59). Both edges of the gap belong to the majority spin. The least direct gap within one spin lies at a point near k = (0.43, −0.28, 0.92). Here k is in the reciprocal axes of the conventional cell."]}, "run_times": {"relaxation_and_ground_state": ["The learned potential PET-OMat, first guess at the structure, which DFT may not use (9 atoms): 10 s on 4 vCPUs (AMD EPYC).", "r²SCAN+rVV10 single point, 3 runs (9 atoms, spin-polarised): from 11 s (50 k-points) to 12 s (128 k-points, light settings) on 4 vCPUs (AMD EPYC), summing to 34 s.", "r²SCAN+rVV10 single point, 12 runs (spin-polarised): from 6 s (18 atoms, 50 k-points, light settings) to 37 s (36 atoms, 64 k-points, light settings) on 16 vCPUs (AMD EPYC), summing to 2.6 min.", "r²SCAN+rVV10 relaxation, 4 runs (spin-polarised): from 7 s (9 atoms, 100 k-points, 2 steps) to 13 s (9 atoms, 100 k-points, 8 steps) on 16 vCPUs (AMD EPYC), summing to 41 s.", "r²SCAN+rVV10 single point with band energies, 3 runs (9 atoms, 200 k-points, spin-polarised): from 11 s (bands at 57 k-points) to 16 s (bands at 141 k-points) on 16 vCPUs (AMD EPYC), summing to 41 s.", "Together these used 67 vCPU-minutes."]}}